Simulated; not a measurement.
{"film": "amorphous HfO₂", "guest": "Ir", "charge": "+1", "method": "Plane-wave PAW DFT in our DFT code, at Γ, in fixed periodic cells with one added atom of the guest. Many starts were proposed by a learned potential, and r²SCAN found every structure here, with a cutoff of 330 eV, coarse grids and a held total spin. Energies are single points at those structures, with a free spin and the program's search for lower electronic states, in r²SCAN, r²SCAN+rVV10 and PBEsol at 570 eV, and in HSE06 and DD-PBE0 at 510 eV. (The cutoffs are smooth, and the program's warnings quote their upper ends, 10% higher.) Another method may prefer another site, spin or path than r²SCAN's. DD-PBE0 is PBE0 with 1/ε∞ of exact exchange, here 0.23. A full shell with a wide gap was tested for a magnetic state only in r²SCAN. There is no spin–orbit coupling, and no thermal or zero-point term. A cell's highest filled and lowest empty Kohn–Sham levels are given where they lie at the guest, shifted for its images, which can put them outside the gap.", "cells": "The film is modelled by 6 periodic cells, with no surface, which were chosen from 12 for a low energy and a wide gap. First the learned potential PET-MAD-S 1.6 quenched them from the melt at a median rate of about 70 K/ps, with springs to keep hot anions from pairing. r²SCAN, in an earlier build of our DFT code, then aged each by keeping whichever of over 100 local disturbances lowered it, and r²SCAN+rVV10 relaxed it to zero stress. This record uses 4 of them.", "check_against_measurements": "This film and charge haven't been checked. In the method's main check, which it missed, singly charged ions' barriers in SiO₂ and As₂Se₃ were about a quarter too low. Six looser comparisons were from 56% too low to 31% too high, and four disputed or doubtful measurements were missed by factors of 2 to 9.", "known_errors": "Cells' barriers scatter by a median 21% of their mean. A missed chain leaves a barrier too high, and a missed site too low. Searched twice as hard from another seed, 11 barriers under 2.8 eV moved by a mean of 7% (37% at worst). Higher ones are usually too high: 11 moved by a mean of 12% (39% at worst), mostly downwards. The RPA, at r²SCAN's structures, differed from 113 full shells' barriers by a mean of 4%, and VASP's r²SCAN from 14 barriers by 1%. In cells four times as large, 9 barriers at charge +1 moved by a mean of 1.4%, and 3 other saddles weren't found again. Real films have rarer and deeper traps, and other defects, than a few small cells do.", "film_alone": {"atoms_in_a_cell": {"Hf": 36, "O": 72}, "density_g_per_cm3": 9.71, "r²SCAN_permittivity_at_Γ_as_a_median_of_three_cells": {"static": 19.0, "optical": 4.43}, "gap_at_Γ_eV": {"r²SCAN": 4.46, "r²SCAN+rVV10": 4.43, "PBEsol": 3.91, "HSE06": 5.57, "DD-PBE0": 6.14}}, "definitions": "A cell's barrier is the highest top on the lowest chain of hops found that takes the guest from its lowest site to a site at least 10 Å away, and counts from the lowest site. The search, in r²SCAN, pulled the guest from the low sites in many directions, ran elastic bands between some of them, converged the saddles that mattered, and relaxed to both sides of each. The other methods were run only at the first site and r²SCAN's one or two highest tops, so they can miss their own highest. It's that atom's own barrier, with no field and no other defect. The charge is the whole cell's, and the barrier has no correction for its images. The film's strain energy is that of its atoms as they stand, with the guest taken away, over the untouched film. Its lasting change compares the last site with the first, each emptied and relaxed. Two of the film's atoms count as bonded up to 0.33 Å over their covalent radii's sum, unless both are Si, Ge, B or P and they share two or more N, O or C neighbours. A bond is listed as broken or made only if their distance also changes by over 0.5 Å, and a metal's contacts with metals, Si or Ge aren't listed.", "this_charge's_mean_energy_over_the_stablest_at_mid-gap_eV": {"r²SCAN": 0.0, "HSE06": 0.0}, "mean_barrier_eV": {"r²SCAN": 3.81, "r²SCAN+rVV10": 3.83, "PBEsol": 3.59, "HSE06": 3.9, "DD-PBE0": 3.9}, "methods_spread_percent_of_r²SCAN's": 8, "methods_agree_on_the_cells'_order": false, "rates": {"about": "log₁₀ of the rate a second of such a move, from each method's mean barrier, with an assumed prefactor of 10¹³ a second, no field, and the film and the charge unchanged. An error of 0.2 eV is 1.5 powers of ten at 400 °C.", "100 °C": {"r²SCAN": -38.5, "r²SCAN+rVV10": -38.7, "PBEsol": -35.5, "HSE06": -39.7, "DD-PBE0": -39.7, "r²SCAN's_slowest_and_fastest_cells": [-42.1, -35.6]}, "400 °C": {"r²SCAN": -15.5, "r²SCAN+rVV10": -15.7, "PBEsol": -13.9, "HSE06": -16.2, "DD-PBE0": -16.2, "r²SCAN's_slowest_and_fastest_cells": [-17.5, -13.9]}}, "by_cell": {"cell 1": {"search": "17 paths that a learned potential proposed, 376 pulls and 28 bands met 245 sites and 79 converged saddles, in 16,459 force calls, of which the last 5,017 gained little or nothing.", "barrier_eV": {"r²SCAN": 4.08, "r²SCAN+rVV10": 4.1, "PBEsol": 3.59, "HSE06": 4.05, "DD-PBE0": 4.07, "r²SCAN in VASP 6.6.1": 4.07}, "r²SCAN": {"lowest_site": {"film's_bonds_changed": {"broken": {"Hf–O": 1}}, "neighbours_Å": "O 2.06, O 2.09, O 2.13, O 2.18, Hf 2.49", "guest's_Bader_charge_e": 0.54, "cell's_moment_μB": 0, "highest_filled_level": {"over_the_film's_valence_edge_eV": 1.29, "share_on_the_guest": 0.68}, "lowest_empty_level": {"over_the_film's_valence_edge_eV": 4.14, "share_on_the_guest": 0.45}, "film's_strain_energy_eV": 1.81, "atoms_within_3.6_Å_of_the_guest_xyz": "O 1.05 -1.50 -0.96; O -1.19 -1.69 -0.35; O -1.27 1.07 1.34; O 1.57 1.48 0.33; Hf 1.18 -1.79 1.28; O -2.36 0.77 -1.21; O 0.52 -0.27 2.80; Hf 0.23 2.47 1.59; O -0.33 2.89 -0.61; Hf -1.10 1.87 -2.27; O 3.02 -1.01 0.40; O -2.46 -1.22 1.92; Hf -3.36 0.36 0.59; O 0.89 1.93 -2.81; Hf -1.48 -0.07 3.23; Hf -0.19 -3.29 -1.34; Hf -2.55 -1.25 -2.15"}, "highest_top": {"distance_from_the_lowest_site_Å": 7.7, "film's_bonds_changed_since_then": {"made": {"Hf–O": 1}}, "neighbours_Å": "O 2.04, O 2.05, O 2.16, O 2.18, Hf 2.57, Hf 2.58, Hf 2.63", "guest's_Bader_charge_e": 0.38, "cell's_moment_μB": 0, "highest_filled_level": {"over_the_film's_valence_edge_eV": 1.05, "share_on_the_guest": 0.53}, "lowest_empty_level": {"over_the_film's_valence_edge_eV": 2.79, "share_on_the_guest": 0.49}, "film's_strain_energy_eV": 2.88, "atoms_within_3.6_Å_of_the_guest_xyz": "O 0.44 -0.96 -1.74; O 2.04 -0.13 0.23; O -2.12 -0.41 0.09; O -0.32 2.09 0.54; Hf -1.60 -0.44 -1.95; Hf 1.40 -2.15 -0.28; Hf 1.68 1.68 1.13; Hf -2.03 1.22 1.42; O -0.97 -0.06 2.64; O 0.52 -2.35 1.64; O -0.76 1.38 -2.79; Hf 0.12 2.95 -1.62; O -0.12 -3.38 -0.69; O 2.09 2.76 -0.59; O 1.43 1.06 3.05"}, "hops": [{"top_eV": 3.74, "neighbours_at_the_top_Å": "O 2.00, O 2.02, O 2.05, O 2.25, Hf 2.55, Hf 2.68", "next_site_eV": 1.56, "neighbours_there_Å": "O 2.00, O 2.02, O 2.04, O 2.08, Hf 2.58, Hf 2.72", "guest_moves_Å": 4.2, "film's_largest_move_Å": 0.5, "lesser_sites_passed": 5}, {"top_eV": 3.83, "neighbours_at_the_top_Å": "O 1.84, O 1.91, Hf 2.56, Hf 3.01", "next_site_eV": 0.8, "neighbours_there_Å": "O 2.02, O 2.03, O 2.03, O 2.10, Hf 2.52, Hf 2.66", "guest_moves_Å": 3.7, "film's_largest_move_Å": 0.4, "lesser_sites_passed": 5}, {"top_eV": 3.21, "neighbours_at_the_top_Å": "O 2.06, O 2.11, O 2.21, O 2.25, O 2.39, Hf 2.62, Hf 2.65", "next_site_eV": 0.7, "neighbours_there_Å": "O 1.98, O 2.02, O 2.04, O 2.21, Hf 2.65", "guest_moves_Å": 3.8, "film's_largest_move_Å": 0.4, "lesser_sites_passed": 3}, {"top_eV": 4.08, "neighbours_at_the_top_Å": "O 2.04, O 2.05, O 2.16, O 2.18, Hf 2.57, Hf 2.58, Hf 2.63", "next_site_eV": 1.92, "neighbours_there_Å": "O 1.98, O 2.06, O 2.06, O 2.09, Hf 2.50", "guest_moves_Å": 3.5, "film's_largest_move_Å": 0.9, "lesser_sites_passed": 3}, {"top_eV": 3.5, "neighbours_at_the_top_Å": "O 1.91, O 1.98, O 2.02, Hf 2.53, O 2.56, O 2.63, Hf 2.66, Hf 2.75", "next_site_eV": 1.02, "neighbours_there_Å": "O 1.99, O 2.01, O 2.02, O 2.18, Hf 2.50, O 2.58, Hf 2.59", "guest_moves_Å": 4.8, "film's_largest_move_Å": 0.8, "lesser_sites_passed": 6}, {"top_eV": 2.59, "neighbours_at_the_top_Å": "O 1.98, O 2.10, O 2.16, O 2.42, O 2.54, O 2.60, Hf 2.74", "next_site_eV": 1.12, "neighbours_there_Å": "O 1.96, O 2.10, O 2.10, O 2.18", "guest_moves_Å": 1.8, "film's_largest_move_Å": 0.4, "lesser_sites_passed": 2}], "film's_bonds_changed_at_the_end": {"made": {"Hf–O": 1}}, "lasting_change_in_the_film_eV": 0.0}}, "cell 2": {"search": "12 paths that a learned potential proposed, 362 pulls and 14 bands met 210 sites and 74 converged saddles, in 14,696 force calls, of which the last 5,164 gained little or nothing.", "barrier_eV": {"r²SCAN": 3.7, "r²SCAN+rVV10": 3.72, "PBEsol": 3.64, "HSE06": 3.8, "DD-PBE0": 3.8}, "r²SCAN": {"lowest_site": {"film's_bonds_changed": {"broken": {"Hf–O": 12}, "made": {"Hf–O": 14}}, "neighbours_Å": "O 2.04, O 2.05, O 2.05, O 2.10, Hf 2.74, Hf 2.86", "guest's_Bader_charge_e": 0.49, "cell's_moment_μB": 0, "highest_filled_level": {"over_the_film's_valence_edge_eV": 0.73, "share_on_the_guest": 0.61}, "film's_strain_energy_eV": 1.36, "atoms_within_3.6_Å_of_the_guest_xyz": "O -1.68 -1.04 0.52; O 0.22 0.63 1.93; O 1.77 1.01 -0.27; O -0.43 -0.61 -1.97; O -1.81 2.02 0.29; Hf -0.28 -1.57 2.22; Hf 1.60 0.31 -2.33; Hf 1.74 -2.27 0.01; O 1.94 -1.21 1.85; O 0.04 2.61 -1.61; Hf -3.04 0.41 -0.10; Hf 2.36 0.87 1.95; Hf -1.66 -2.38 -1.45; O -0.02 -3.30 -0.61; O 2.72 -1.24 -1.56"}, "highest_top": {"distance_from_the_lowest_site_Å": 4.8, "film's_bonds_changed_since_then": {"broken": {"Hf–O": 4}, "made": {"Hf–O": 2}}, "neighbours_Å": "O 2.07, O 2.08, O 2.13, O 2.57, Hf 2.58, Hf 2.64", "guest's_Bader_charge_e": 0.44, "cell's_moment_μB": 0, "highest_filled_level": {"over_the_film's_valence_edge_eV": 1.03, "share_on_the_guest": 0.66}, "lowest_empty_level": {"over_the_film's_valence_edge_eV": 2.78, "share_on_the_guest": 0.55}, "film's_strain_energy_eV": 2.14, "atoms_within_3.6_Å_of_the_guest_xyz": "O 0.91 -0.02 -1.86; O -1.32 0.05 1.61; O -1.23 1.62 -0.63; O 2.10 -1.49 0.03; Hf 0.82 2.07 -1.31; Hf -1.84 -1.81 0.53; Hf 0.72 -2.12 -1.67; O -0.01 -2.60 1.02; O 2.45 1.38 0.13; Hf -1.34 2.27 1.36; O 0.25 1.66 2.50; O -1.30 -2.37 -1.34; O -3.24 -0.40 -0.15; O 0.43 3.24 0.54"}, "hops": [{"top_eV": 1.99, "neighbours_at_the_top_Å": "O 2.00, O 2.00, O 2.06, O 2.44, O 2.52", "next_site_eV": 1.03, "neighbours_there_Å": "O 1.97, O 2.04, O 2.06, O 2.06", "guest_moves_Å": 1.6, "film's_largest_move_Å": 0.6}, {"top_eV": 2.56, "neighbours_at_the_top_Å": "O 1.95, O 1.98, O 2.13, O 2.38, O 2.44, Hf 2.67", "next_site_eV": 1.55, "neighbours_there_Å": "O 1.96, O 2.00, O 2.09, O 2.14, Hf 2.63", "guest_moves_Å": 0.8, "film's_largest_move_Å": 1.3}, {"top_eV": 2.53, "neighbours_at_the_top_Å": "O 1.95, O 1.98, O 2.10, O 2.52, Hf 2.70", "next_site_eV": 0.91, "neighbours_there_Å": "O 2.06, O 2.07, O 2.07, O 2.09, Hf 2.61", "guest_moves_Å": 1.9, "film's_largest_move_Å": 1.4, "lesser_sites_passed": 3}, {"top_eV": 3.7, "neighbours_at_the_top_Å": "O 2.07, O 2.08, O 2.13, O 2.57, Hf 2.58, Hf 2.64", "next_site_eV": 1.57, "neighbours_there_Å": "O 2.04, O 2.07, O 2.07, O 2.18, Hf 2.58", "guest_moves_Å": 2.5, "film's_largest_move_Å": 0.6, "lesser_sites_passed": 5}, {"top_eV": 3.22, "top_is": "the highest point of a pull or a band, as no saddle converged", "neighbours_at_the_top_Å": "O 2.03, O 2.08, O 2.12, O 2.60, Hf 2.64, O 2.65, Hf 2.70", "next_site_eV": 1.67, "neighbours_there_Å": "O 1.98, O 2.14, O 2.15, O 2.15, O 2.47, Hf 2.63", "guest_moves_Å": 3.4, "film's_largest_move_Å": 0.9, "lesser_sites_passed": 5}, {"top_eV": 3.09, "neighbours_at_the_top_Å": "O 1.98, O 1.99, O 2.06, O 2.47", "next_site_eV": 1.67, "neighbours_there_Å": "O 1.99, O 2.01, O 2.04, O 2.18, Hf 2.58, Hf 2.63", "guest_moves_Å": 1.7, "film's_largest_move_Å": 1.5, "lesser_sites_passed": 3}], "film's_bonds_changed_at_the_end": {"broken": {"Hf–O": 8}, "made": {"Hf–O": 4}}, "lasting_change_in_the_film_eV": -0.05}}, "cell 3": {"search": "12 paths that a learned potential proposed, 240 pulls and 19 bands met 183 sites and 46 converged saddles, in 10,192 force calls, of which the last 4,961 gained little or nothing.", "barrier_eV": {"r²SCAN": 3.88, "r²SCAN+rVV10": 3.88, "PBEsol": 3.67, "HSE06": 3.98, "DD-PBE0": 3.98}, "r²SCAN": {"lowest_site": {"film's_bonds_changed": {"broken": {"Hf–O": 1}, "made": {"Hf–O": 1}}, "neighbours_Å": "O 1.99, O 2.05, O 2.10, O 2.20, Hf 2.73", "guest's_Bader_charge_e": 0.46, "cell's_moment_μB": 0, "highest_filled_level": {"over_the_film's_valence_edge_eV": 1.31, "share_on_the_guest": 0.61}, "lowest_empty_level": {"over_the_film's_valence_edge_eV": 4.11, "share_on_the_guest": 0.32}, "film's_strain_energy_eV": 2.01, "atoms_within_3.6_Å_of_the_guest_xyz": "O 1.00 0.37 -1.68; O -1.15 -1.25 -1.14; O -1.28 -0.62 1.55; O 0.81 1.58 1.30; Hf -2.73 -0.16 -0.01; Hf -0.91 1.21 2.55; Hf 0.13 -2.07 2.17; O -2.33 1.61 1.09; Hf 0.39 -2.68 -1.40; Hf 2.40 0.42 2.12; O 0.70 -0.17 3.21; O 3.29 0.37 0.04; O -0.73 2.69 -1.89; O 0.00 -3.34 0.45; O 2.29 -1.65 1.85; Hf 2.98 -0.22 -1.83; O 2.24 -2.14 -1.83"}, "highest_top": {"distance_from_the_lowest_site_Å": 7.0, "film's_bonds_changed_since_then": {"broken": {"Hf–O": 3}, "made": {"Hf–O": 5}}, "neighbours_Å": "O 2.01, O 2.02, O 2.13, Hf 2.58, O 2.64", "guest's_Bader_charge_e": 0.43, "cell's_moment_μB": 0.0, "guest's_Hirshfeld_moment_μB": 0.01, "highest_filled_level": {"over_the_film's_valence_edge_eV": 0.95, "share_on_the_guest": 0.56}, "lowest_empty_level": {"over_the_film's_valence_edge_eV": 2.23, "share_on_the_guest": 0.55}, "film's_strain_energy_eV": 3.04, "atoms_within_3.6_Å_of_the_guest_xyz": "O 1.12 -1.46 -0.80; O -0.23 1.40 1.43; O -2.12 0.06 -0.16; Hf 1.57 0.29 2.03; O 2.17 1.46 0.39; O -1.06 -1.42 -2.31; Hf -2.03 2.07 0.48; Hf 0.91 -0.73 -2.71; Hf -0.80 -2.84 -0.76; O -1.49 2.37 -1.56; O -1.32 -2.65 1.26; O 0.05 1.02 -3.15; Hf -2.02 0.54 -2.66; O 1.33 -1.62 2.68; O 0.87 3.42 -0.69"}, "hops": [{"top_eV": 2.96, "neighbours_at_the_top_Å": "O 1.76, O 1.96, Hf 3.06", "next_site_eV": 2.01, "neighbours_there_Å": "O 2.02, O 2.03, O 2.13, O 2.17, Hf 2.67, Hf 2.67, Hf 2.71", "guest_moves_Å": 2.1, "film's_largest_move_Å": 1.7, "lesser_sites_passed": 1}, {"top_eV": 3.29, "top_is": "the highest point of a pull or a band, as no saddle converged", "neighbours_at_the_top_Å": "O 1.82, O 1.99, O 2.45, O 2.56, Hf 2.71, Hf 2.83", "next_site_eV": 1.23, "neighbours_there_Å": "O 1.99, O 2.07, O 2.10, O 2.12, Hf 2.64, O 2.65, Hf 2.67", "guest_moves_Å": 2.9, "film's_largest_move_Å": 2.0, "lesser_sites_passed": 2}, {"top_eV": 2.36, "neighbours_at_the_top_Å": "O 2.05, O 2.05, O 2.07, O 2.27", "next_site_eV": 1.25, "neighbours_there_Å": "O 2.02, O 2.04, O 2.05, O 2.14, Hf 2.64", "guest_moves_Å": 1.6, "film's_largest_move_Å": 0.6}, {"top_eV": 3.6, "neighbours_at_the_top_Å": "O 2.02, O 2.03, O 2.30, O 2.35", "next_site_eV": 1.4, "neighbours_there_Å": "O 2.03, O 2.04, O 2.06, O 2.10, Hf 2.67", "guest_moves_Å": 2.9, "film's_largest_move_Å": 0.7, "lesser_sites_passed": 5}, {"top_eV": 3.88, "neighbours_at_the_top_Å": "O 2.01, O 2.02, O 2.13, Hf 2.58, O 2.64", "next_site_eV": 1.65, "neighbours_there_Å": "O 1.99, O 2.02, O 2.06, O 2.11", "guest_moves_Å": 3.2, "film's_largest_move_Å": 0.5, "lesser_sites_passed": 2}, {"top_eV": 3.85, "neighbours_at_the_top_Å": "O 1.98, O 1.99, O 2.10, O 2.30, O 2.51, Hf 2.54", "next_site_eV": 2.77, "neighbours_there_Å": "O 1.98, O 2.05, O 2.06, O 2.11, Hf 2.52", "guest_moves_Å": 1.9, "film's_largest_move_Å": 0.5}], "film's_bonds_changed_at_the_end": {"broken": {"Hf–O": 2}, "made": {"Hf–O": 2}}, "lasting_change_in_the_film_eV": 0.08}}, "cell 4": {"search": "12 paths that a learned potential proposed, 246 pulls and 21 bands met 189 sites and 48 converged saddles, in 12,895 force calls, of which the last 5,584 gained little or nothing.", "barrier_eV": {"r²SCAN": 3.6, "r²SCAN+rVV10": 3.61, "PBEsol": 3.45, "HSE06": 3.75, "DD-PBE0": 3.74}, "r²SCAN": {"lowest_site": {"film's_bonds_changed": {"broken": {"Hf–O": 1}, "made": {"Hf–O": 1}}, "neighbours_Å": "O 2.01, O 2.10, O 2.12, O 2.13, Hf 2.70", "guest's_Bader_charge_e": 0.48, "cell's_moment_μB": 0, "highest_filled_level": {"over_the_film's_valence_edge_eV": 1.16, "share_on_the_guest": 0.69}, "lowest_empty_level": {"over_the_film's_valence_edge_eV": 4.07, "share_on_the_guest": 0.35}, "film's_strain_energy_eV": 1.29, "atoms_within_3.6_Å_of_the_guest_xyz": "O 1.46 0.64 -1.22; O 1.40 0.26 1.55; O -1.02 -0.13 -1.86; O -1.47 -0.89 1.27; Hf 0.48 -1.55 2.16; Hf 2.70 -0.62 -0.04; O -2.10 1.82 -0.74; O 0.50 2.97 -0.38; Hf -0.56 2.21 -2.11; O 1.58 -2.13 -1.86; O -0.93 -2.91 -1.22; O 2.13 -2.45 0.81; Hf 0.22 -1.14 -3.27; Hf -2.08 -2.76 0.42; Hf -3.08 0.18 -1.66; O -0.11 -3.31 1.16; Hf -2.26 0.43 2.66"}, "highest_top": {"distance_from_the_lowest_site_Å": 2.6, "film's_bonds_changed_since_then": {"broken": {"Hf–O": 5}, "made": {"Hf–O": 4}}, "neighbours_Å": "O 1.96, O 2.14, O 2.17, O 2.34, Hf 2.64", "guest's_Bader_charge_e": 0.46, "cell's_moment_μB": 0, "highest_filled_level": {"over_the_film's_valence_edge_eV": 1.41, "share_on_the_guest": 0.64}, "lowest_empty_level": {"over_the_film's_valence_edge_eV": 3.39, "share_on_the_guest": 0.5}, "film's_strain_energy_eV": 3.15, "atoms_within_3.6_Å_of_the_guest_xyz": "O 0.79 1.50 -0.98; O 0.21 1.10 1.82; O 0.95 -0.90 -1.73; O -1.69 -0.93 1.33; Hf 0.33 -0.92 2.45; O 0.96 -2.29 1.02; O -1.74 0.49 -2.13; Hf -0.84 -1.29 -2.57; Hf -1.08 2.41 -1.42; Hf 1.73 2.38 0.77; Hf 2.21 0.72 -2.22; O -0.08 3.40 0.19; O -2.63 2.17 0.07; O -1.31 -2.83 -1.47; Hf -3.27 0.66 1.16"}, "hops": [{"top_eV": 3.6, "neighbours_at_the_top_Å": "O 1.96, O 2.14, O 2.17, O 2.34, Hf 2.64", "next_site_eV": 1.13, "neighbours_there_Å": "O 2.01, O 2.05, O 2.08, O 2.10", "guest_moves_Å": 3.6, "film's_largest_move_Å": 0.7, "lesser_sites_passed": 3}, {"top_eV": 2.55, "top_is": "the highest point of a pull or a band, as no saddle converged", "neighbours_at_the_top_Å": "O 2.06, O 2.07, O 2.09, O 2.17", "next_site_eV": 0.69, "neighbours_there_Å": "O 2.00, O 2.03, O 2.10, O 2.22, Hf 2.62", "guest_moves_Å": 5.5, "film's_largest_move_Å": 0.7, "lesser_sites_passed": 10}, {"top_eV": 2.47, "top_is": "the highest point of a pull or a band, as no saddle converged", "neighbours_at_the_top_Å": "O 2.00, O 2.00, O 2.19, O 2.46, O 2.50, Hf 2.53, Hf 2.69, Hf 2.77", "next_site_eV": 0.59, "neighbours_there_Å": "O 1.99, O 2.03, O 2.07, O 2.07", "guest_moves_Å": 3.2, "film's_largest_move_Å": 2.0, "lesser_sites_passed": 3}, {"top_eV": 2.33, "neighbours_at_the_top_Å": "O 1.96, O 2.02, O 2.51, O 2.60", "next_site_eV": 0.83, "neighbours_there_Å": "O 2.05, O 2.07, O 2.11, O 2.17", "guest_moves_Å": 4.9, "film's_largest_move_Å": 1.6, "lesser_sites_passed": 9}, {"top_eV": 2.32, "neighbours_at_the_top_Å": "O 1.93, O 1.96, O 2.25", "next_site_eV": 0.23, "neighbours_there_Å": "O 1.98, O 2.05, O 2.08, O 2.23, Hf 2.57", "guest_moves_Å": 4.3, "film's_largest_move_Å": 0.8, "lesser_sites_passed": 4}, {"top_eV": 1.73, "top_is": "the highest point of a pull or a band, as no saddle converged", "neighbours_at_the_top_Å": "O 1.97, O 2.06, O 2.07, O 2.23, O 2.46, Hf 2.58", "next_site_eV": 0.97, "neighbours_there_Å": "O 2.03, O 2.03, O 2.09, O 2.14, Hf 2.66", "guest_moves_Å": 1.3, "film's_largest_move_Å": 0.7}], "film's_bonds_changed_at_the_end": {"broken": {"Hf–O": 1}, "made": {"Hf–O": 2}}, "lasting_change_in_the_film_eV": 0.0}}}, "doubts": ["Some of these results are doubtful; see the notes after them."], "notes_on_the_results": {"doubts": ["In the single step over the highest top in cell 2, one of the film's atoms moves 1.2 Å, and the guest only 0.4 Å. That may be what frees the guest, or a lower chain may avoid it."]}, "run_times": ["further relaxations at one charge, in r²SCAN at the searches' cutoff, in our DFT code, 4 runs (109 atoms): 81 to 98 s each on one H200.", "a stretch of the search for hops, in r²SCAN at the searches' cutoff, in our DFT code, 8 runs (109 atoms): 469 to 1,033 s each on one H200.", "searches for saddles and their ends with a learned potential, and not DFT, 8 runs (109 atoms): 548 to 1,107 s each on one shared H100.", "saddles from proposed paths, in r²SCAN at the searches' cutoff, in our DFT code, 4 runs (109 atoms): 272 to 456 s each on one H200.", "bands that could complete a lower chain, in r²SCAN at the searches' cutoff, in our DFT code, 5 runs (109 atoms): 44 to 98 s each on one H100.", "a stretch of the search for hops, in r²SCAN at the searches' cutoff, in our DFT code (109 atoms): 719 s on one H100.", "single points in r²SCAN, with the search for lower states, in our DFT code, 14 runs (108 to 109 atoms): 183 to 1,854 s each on 8 vCPUs (AMD EPYC, Intel Xeon, Intel Xeon 6975P-C, Intel Xeon Platinum 8488C).", "single points in r²SCAN, then r²SCAN+rVV10, then PBEsol, with the search for lower states, in our DFT code, 9 runs (109 atoms): 195 to 1,350 s each on 8 vCPUs (AMD EPYC, Intel Xeon 6975P-C).", "single points in HSE06, then DD-PBE0, with the search for lower states, in our DFT code, 4 runs (109 atoms): 37 to 44 s each on one H200.", "single points in HSE06, then DD-PBE0, with the search for lower states, in our DFT code (109 atoms): 62 s on one H100.", "relaxations of the film with the guest taken out, in r²SCAN at the searches' cutoff, in our DFT code, 4 runs (108 atoms): 191 to 317 s each on 4 vCPUs (AMD EPYC, AMD EPYC 9755).", "single points in HSE06, then DD-PBE0, with the search for lower states, in our DFT code, 4 runs (109 atoms): 2,881 to 6,559 s each on 16 vCPUs (Intel Xeon)."]}